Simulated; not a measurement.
{"formula": "La2Si2O7", "space_group": "C2/m", "property": "Seebeck coefficient against doping and temperature", "of": {"carriers": "holes"}, "method": {"name": "Boltzmann equation at a constant relaxation time, on HSE06's bands with spin–orbit coupling, as our own script fitted them to its levels and r²SCAN's", "program": "The DFT code and BoltzTraP2 26.3.1", "known_error": "In our only tests with gaps over 1 eV in r²SCAN, on three oxides and TiCoSb, whose gaps reach 2.2 eV, it fell short of all 14 measured coefficients, typically by a third."}, "notes": ["BoltzTraP2 interpolated the bands from 205 k-points that symmetry leaves distinct, and misses further points near the edges by about 4 meV.", "Each mass is that of one parabolic band with as many holes and the same conductivity or Seebeck coefficient.", "The values without an axis are for grains of all orientations side by side. In so low a symmetry the axes are the conductivity's principal ones, which are found anew at each doping and temperature.", "While one sign of carrier conducts, the coefficient depends on how the relaxation time changes with energy, and not on its length. The second set of values has scattering in proportion to the density of states, which in doped crystals missed measurements by more, nearly always falling short, and sometimes had the wrong sign.", "Doping only moves the Fermi level in the static crystal's bands, which is crude at 10²¹ per cm³. Phonon drag and polarons are left out, and whether the crystal can be so doped or so heated isn't calculated.", "The remaining notes are on the crystal's structure and ground state.", "The gap in r²SCAN is typically 20 to 30% too narrow, by our tests."], "caution": "Some of these results are doubtful; see the notes after them.", "structure": {"cell": {"a": 7.269, "b": 9.497, "c": 4.771, "beta": 100.81}, "sites": [["La", "4g", 0, 0.3029, 0], ["Si", "4i", 0.2116, 0, 0.4194], ["O", "2c", 0, 0, 0.5], ["O", "4i", 0.3647, 0, 0.7146], ["O", "8j", 0.2344, 0.1415, 0.2347]], "relaxed_in": "r²SCAN", "starting_structure": "a calculated one from the Alexandria database"}, "values": {"net_doping_per_cm3": [1e+18, 1e+19, 1e+20, 1e+21], "seebeck_coefficient_microvolt_per_K": {"300 K": [662, 464, 272, 115], "600 K": [774, 575, 378, 191], "900 K": [833, 635, 437, 243]}, "seebeck_coefficient_with_scattering_by_density_of_states_microvolt_per_K": {"300 K": [581, 384, 192, 29], "600 K": [691, 492, 295, 108], "900 K": [758, 560, 362, 169]}, "seebeck_coefficient_by_axis_microvolt_per_K": {"best conducting": {"300 K": [666, 468, 276, 118], "600 K": [772, 573, 376, 187], "900 K": [824, 626, 428, 233]}, "second": {"300 K": [654, 456, 264, 107], "600 K": [773, 575, 378, 194], "900 K": [842, 644, 447, 255]}, "third": {"300 K": [663, 465, 272, 116], "600 K": [780, 582, 386, 200], "900 K": [845, 647, 449, 256]}}, "conductivity_over_relaxation_time_1e18_per_ohm_m_s": {"300 K": [0.012, 0.12, 1.2, 9.0], "600 K": [0.0064, 0.064, 0.63, 5.4], "900 K": [0.004, 0.04, 0.39, 3.6]}, "conductivity_over_relaxation_time_by_axis_1e18_per_ohm_m_s": {"best conducting": {"300 K": [0.02, 0.2, 1.9, 16], "600 K": [0.011, 0.11, 1.1, 9.1], "900 K": [0.0066, 0.066, 0.65, 5.9]}, "second": {"300 K": [0.0096, 0.095, 0.92, 6.8], "600 K": [0.0049, 0.049, 0.48, 4.1], "900 K": [0.0031, 0.031, 0.31, 2.8]}, "third": {"300 K": [0.0063, 0.062, 0.61, 4.8], "600 K": [0.0035, 0.035, 0.34, 2.9], "900 K": [0.0023, 0.023, 0.22, 2.1]}}, "fermi_level_below_the_valence_band_top_eV": {"300 K": [-0.13, -0.07, -0.01, 0.08], "600 K": [-0.35, -0.23, -0.11, 0.02], "900 K": [-0.59, -0.41, -0.24, -0.05]}, "conductivity_mass_in_electron_masses": {"300 K": [2.4, 2.4, 2.4, 3.1], "600 K": [4.4, 4.4, 4.5, 5.2], "900 K": [7.1, 7.1, 7.2, 7.8]}, "seebeck_mass_in_electron_masses": {"300 K": [3.7, 3.7, 3.8, 4.3], "600 K": [4.4, 4.4, 4.4, 4.5], "900 K": [4.6, 4.6, 4.6, 4.6]}, "highest_power_factor_over_relaxation_time_1e10_W_per_m_K2_s": {"300 K": 13, "600 K": 20, "900 K": 21}, "doping_at_that_power_factor_per_cm3": {"300 K": 6e+20, "600 K": 1e+21, "900 K": 1e+21}, "seebeck_coefficient_at_that_power_factor_microvolt_per_K": {"300 K": 143, "600 K": 191, "900 K": 243}, "gap_of_these_bands_eV": 6.22}, "ground_state": {"method": "r²SCAN", "program": "dft", "energy_above_hull_meV_per_atom": 62, "magnetic_order": "none"}, "notes_on_the_results": {"notes": ["The bands are r²SCAN's, corrected by a fit to HSE06's own levels at 73 k-points. Near the edges the fit misses a point that is left out of it by about 16 meV, on average.", "The bands have a gap of 6.22 eV, against a gap of 5.09 eV in r²SCAN with spin–orbit coupling. HSE06 places f bands only roughly, so these results would be unreliable if the narrow f bands of La lay near a band edge, which this calculation doesn't tell.", "Within 0.3 eV of their top, the valence bands have maxima at the zone-boundary point k = (0, 0, 0.5) (one valley), at the zone-boundary point k = (0, 1, 0.5) (one valley, 0.01 eV lower), at Γ (one valley, 0.08 eV lower), at a point near k = (0.47, 0, −0.2) (2 valleys, 0.12 eV lower) and further off at other points. Here k is in the reciprocal axes of the conventional cell. Valleys with a barrier of under 15 meV between them count as one.", "The highest power factor is sought among the dopings of 10¹⁷ to 10²¹ per cm³ that give the coefficient the carriers' own sign, and leave the Fermi level within 0.5 eV of the gap. At 600 and 900 K it is still rising at one of those limits.", "The remaining notes are on the crystal's structure and ground state.", "The crystal lies 62 meV per atom above another structure of this formula, in space group P4_1."]}, "run_times": {"this_property": ["r²SCAN+SOC single point with band energies, 6 runs (11 atoms, 75 k-points): from 7 s (bands at 5 k-points) to 24 s (bands at 132 k-points) on 16 vCPUs, summing to 86 s.", "Gaussian-process model of a hybrid's correction to the bands, 4 runs: 2 to 4 s each on 4 vCPUs (Intel Xeon), summing to 12 s.", "HSE06+SOC single point with band energies, 3 runs (11 atoms, 36 k-points, light settings): from 48 s (bands at 18 k-points) to 64 s (bands at 23 k-points) on 16 vCPUs (AMD EPYC), summing to 2.9 min.", "BoltzTraP2, band interpolation and Boltzmann transport (11 atoms, 11 bands, 205 irreducible k-points): 12 s on 4 vCPUs (Intel Xeon).", "BoltzTraP2, band interpolation and search for valleys (11 atoms, 11 bands, 205 irreducible k-points): 4 s on 4 vCPUs (Intel Xeon).", "Together these used 71 vCPU-minutes."]}}